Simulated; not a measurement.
{"formula": "C9H9Br3N2O3", "space_group": "P-1", "property": "refractive index and optical absorption", "method": {"name": "r²SCAN+rVV10 by independent particles, moved to HSE06's gap, without excitons, local fields, phonons or spin–orbit coupling", "program": "dft", "known_error": "In our tests on three crystals of molecules or rare-gas atoms the refractive index was 6 to 9% too high, partly because their relaxed cells are denser than the measured ones."}, "notes": ["Local fields, which are strong in a molecule or a molecular ion, would lower the index most along its bonds, and can halve the birefringence, though they hardly changed a carbonate's.", "The onsets rest on HSE06's gap, which is too narrow in such crystals, and leave out excitons, which lower a real edge and so take back much of that error, or reverse it. In our two tests, that gap lay 0.3 and 0.4 eV above the measured edge of absorption.", "Coordinates of k are in the reciprocal axes of the conventional cell.", "The remaining notes are on the crystal's structure and ground state.", "In a crystal of molecules, the gap in r²SCAN+rVV10 was typically 35 to 45% narrower than by G₀W₀ in our tests."], "values": {"refractive_index_at_long_wavelengths": 1.77, "electronic_permittivity": 3.12, "refractive_index_at_589_nm": 1.81, "refractive_index_at_589_nm_by_polarisation": {"at 47° from c": 1.56, "at 33° from b": 1.89, "at 49° from a": 1.96}, "birefringence_at_long_wavelengths": 0.349, "birefringence_at_589_nm": 0.4, "abbe_number": 24, "onset_of_direct_absorption_at_1_per_μm_eV": 4.36, "onset_above_band_gap_eV": 0.09, "onset_of_direct_absorption_at_10_per_μm_eV": 4.36, "direct_absorption_at_589_nm_per_μm": 0, "efficiency_of_an_ideal_solar_cell_0.5_μm_thick_by_direct_absorption_percent": 0.0}, "structure": {"cell": {"a": 8.853, "b": 9.07, "c": 9.088, "alpha": 70.42, "beta": 63.18, "gamma": 75.48}, "sites": [["C", "2i", 0.014, 0.1374, 0.3017], ["C", "2i", 0.1628, 0.2013, 0.2881], ["C", "2i", 0.2768, 0.2722, 0.7291], ["C", "2i", 0.2915, 0.8432, 0.5338], ["C", "2i", 0.3495, 0.3702, 0.7614], ["C", "2i", 0.3864, 0.8919, 0.9534], ["C", "2i", 0.4432, 0.7668, 0.4192], ["C", "2i", 0.4626, 0.1927, 0.164], ["C", "2i", 0.4735, 0.654, 0.3332], ["H", "2i", 0.0101, 0.173, 0.1753], ["H", "2i", 0.0324, 0.0085, 0.3376], ["H", "2i", 0.129, 0.7132, 0.5362], ["H", "2i", 0.2707, 0.8725, 0.9511], ["H", "2i", 0.3834, 0.1027, 0.586], ["H", "2i", 0.3774, 0.8505, 0.084], ["H", "2i", 0.3932, 1.0184, 0.9116], ["H", "2i", 0.4537, 0.3204, 0.1126], ["H", "2i", 0.4642, 0.1649, 0.2898], ["O", "2i", 0.1468, 0.297, 0.3621], ["O", "2i", 0.303, 0.9445, 0.5913], ["O", "2i", 0.3094, 0.1398, 0.1858], ["N", "2i", 0.1393, 0.8015, 0.5749], ["N", "2i", 0.4012, 0.1914, 0.6213], ["Br", "2i", 0.0486, 0.249, 0.8082], ["Br", "2i", 0.235, 0.5059, 0.9034], ["Br", "2i", 0.3174, 0.5438, 0.3405]], "relaxed_in": "r²SCAN+rVV10", "starting_structure": "a measured one from the Crystallography Open Database"}, "ground_state": {"method": "r²SCAN+rVV10", "program": "dft", "energy_above_hull_meV_per_atom": 284, "magnetic_order": "none"}, "notes_on_the_results": {"notes": ["Every transition is moved up by 0.77 eV, which makes the least direct gap 4.36 eV, as in HSE06. The band gap in HSE06 is 4.27 eV, and without phonons nothing is absorbed between the two.", "The transition across r²SCAN+rVV10's least direct gap, at the zone-boundary point k = (0, 0.5, 0.5), is allowed: its Kane energy 2|p|²/m is 1.51 eV, as a mean over polarisations.", "Some polarisation reaches 1 per μm at 4.36 eV, and at 5.01 eV all of them do, a spread of 0.65 eV. The first polarisation lies at 57° from a and the last at 57° from b, 69° apart.", "Up to 11 eV, the mean ε₂, smoothed by 0.1 eV, has 5 peaks, of which the lowest in energy and the most prominent are 3.7 at 4.5 eV, 1.9 at 6.2 eV, 2.1 at 6.8 eV and 3.3 at 9.8 eV.", "The remaining notes are on the crystal's structure and ground state.", "Its volume ends 7% smaller than in the measured structure from which it began. The calculation leaves out thermal and zero-point expansion."]}, "run_times": {"this_property": ["HSE06 single point with band energies (52 atoms, 12 k-points, bands at 8 k-points): 51 s on 32 vCPUs (Intel Xeon).", "r²SCAN+rVV10 single point with independent-particle optics (52 atoms, 36 k-points, 233 bands, k·p interpolation between the k-points): 55 s on 16 vCPUs (Intel Xeon).", "r²SCAN+rVV10 single point with independent-particle optics (52 atoms, 36 k-points, 1 k-point for the optics, 83 empty bands): 42 s on 16 vCPUs (Intel Xeon).", "Together these used 53 vCPU-minutes."]}}